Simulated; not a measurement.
{"formula": "SrAu2O4", "space_group": "I4_1/a", "property": "effective masses", "method": {"name": "r²SCAN without spin–orbit coupling or phonons, as the bare bands' conductivity masses, averaged over each edge's carriers at 300 K", "program": "The DFT code and BoltzTraP2 26.3.1"}, "notes": ["A carrier's mass is the harmonic mean over directions.", "The distance to the next band is the least at one k-point, among the states within 0.1 eV of the edge.", "Spin–orbit coupling on its heavy atoms can change the masses markedly.", "Coordinates of k are in the reciprocal axes of the conventional cell.", "The remaining notes are on the crystal's structure and ground state.", "In our tests on compounds of Rh, Ir, Pd, Pt or Au with oxygen or a halogen, the gap in r²SCAN was typically 30 to 50% narrower than HSE06's, which may itself be too wide.", "With spin–orbit coupling a gap in r²SCAN is usually too narrow, so it needn't be nearer the real one than the gap without."], "caution": "Some of these results are doubtful; see the notes after them.", "values": {"electron_mass_mₑ": 2.9, "electron_masses_by_direction_mₑ": {"in the ab plane": 2.3, "along c": 5.4}, "electron_density_of_states_mass_mₑ": 4.2, "effective_density_of_conduction_states_at_300_K_per_cm3": 2.2e+20, "conduction_bottom_at": "near k = (0, 0, 0.41)", "distance_to_the_next_conduction_band_eV": 0.53, "hole_mass_mₑ": 5.5, "hole_masses_by_direction_mₑ": {"in the ab plane": 5.6, "along c": 5.1}, "hole_density_of_states_mass_mₑ": 16, "effective_density_of_valence_states_at_300_K_per_cm3": 1.6e+21, "valence_top_at": "zone-boundary point k = (0.5, 0, 0.5)", "distance_to_the_next_valence_band_eV": 0.0}, "structure": {"origin_choice": 2, "cell": {"a": 6.212, "c": 10.189}, "sites": [["Sr", "4a", 0, 0.25, 0.125], ["Au", "8d", 0, 0, 0.5], ["O", "16f", 0.151, 0.4692, 0.3269]], "relaxed_in": "r²SCAN", "starting_structure": "a measured one from the Crystallography Open Database"}, "ground_state": {"method": "r²SCAN", "program": "dft", "energy_above_hull_meV_per_atom": 0, "magnetic_order": "none"}, "notes_on_the_results": {"notes": ["With spin–orbit coupling the valence top is at Γ, so the holes' masses may differ from these."], "on_the_method": {"known_error": "We have no test on bands as narrow as its holes', whose masses depend strongly on the functional, and whose real carriers often hop as small polarons."}}, "run_times": {"this_property": ["r²SCAN single point with band energies, 3 runs (14 atoms, 4×4×4 k-mesh): from 4 s (bands at 2 k-points) to 8 s (bands at 44 k-points) on 4 vCPUs (AMD EPYC), summing to 17 s.", "r²SCAN single point with band energies, 4 runs (14 atoms, 4×4×4 k-mesh): from 9 s (bands at 276 k-points) to 24 s (bands at 320 k-points) on 16 vCPUs, summing to 64 s.", "BoltzTraP2, band interpolation and Boltzmann transport (14 atoms, 6 bands, 556 irreducible k-points): 15 s on 4 vCPUs (AMD EPYC).", "Together these used 19 vCPU-minutes."]}}